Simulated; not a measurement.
{"formula": "HfZr3Fe4", "space_group": "P4/mmm", "property": "magnetic ground state among collinear orders", "method": {"name": "r²SCAN", "program": "dft", "known_error": "On metals of V to Ni other than oxides and halides in our tests, it told rightly whether a magnet has a net moment or is an antiferromagnet in 82 of 96, made strong magnets' net moments 14% too large on average, and gave moments to 13 of 22 that have no magnetic order. Its competing phases and elements may have used any of our builds. Put on one zero, their energies agreed within 0.13 meV per atom in nine of ten, but about one magnetic run in fifty ended in another state."}, "notes": ["The moments are spins alone, and a site's is that within a sphere whose radius is about 0.4 of its atom's shortest bond.", "A label such as Fe1 counts that element's sites, in the structure's order.", "The values with spin–orbit coupling rest on a further run, with no atom moved and the spins started along c. All the others leave it out.", "r²SCAN puts the magnetic metals Cr, Fe and Co too low in energy beside many of their compounds, so one that has been made can seem unstable, most of all where that element is among its competing phases.", "Plain r²SCAN's moments in the antiferromagnetic metals that we tested were about right where the measured ones are large, but 1 to 2 μB too high where those are about 2 μB or less. Plain r²SCAN also gives moments, small or large, to many metals that have no magnetic order."], "caution": "Some of these results are doubtful; see the notes after them.", "structure": {"cell": {"a": 3.187, "c": 12.565}, "sites": [["Hf", "1a", 0, 0, 0], ["Zr", "1b", 0, 0, 0.5], ["Zr", "2g", 0, 0, 0.2487], ["Fe", "2h", 0.5, 0.5, 0.1232], ["Fe", "2h", 0.5, 0.5, 0.3744]], "relaxed_in": "r²SCAN", "starting_structure": "a calculated one from the Alexandria database"}, "values": {"magnetic_order": "antiferromagnetic", "kind_of_order_is_decided_in_this_method": true, "net_moment_μB_per_formula_unit": 0.0, "site_moments_μB": {"Fe1": [1.29, -1.29], "Fe2": [1.41, -1.41]}, "with_spin_orbit": {"sizes_of_spin_moments_μB": {"Fe": {"from": 1.31, "to": 1.42}}}, "without_it_on_the_same_k_points": {"sizes_of_spin_moments_μB": {"Fe": {"from": 1.31, "to": 1.42}}}, "list_of_orders": [{"order": "the ground state's order (spins opposed in all of the Fe1–Fe1 pairs at 3.10 Å, all of the Fe1–Fe2 pairs at 3.15 Å and 1/5 of the Fe2–Fe2 pairs at 3.18 Å)", "energy_meV_per_magnetic_atom": -24}, {"order": "spins opposed in none of the Fe1–Fe1 pairs at 3.10 Å, none of the Fe1–Fe2 pairs at 3.15 Å and 2/5 of the Fe2–Fe2 pairs at 3.18 Å", "energy_meV_per_magnetic_atom": -21}, {"order": "spins opposed in none of the Fe1–Fe1 pairs at 3.10 Å, all of the Fe1–Fe2 pairs at 3.15 Å and 1/5 of the Fe2–Fe2 pairs at 3.18 Å", "energy_meV_per_magnetic_atom": -14.3}, {"order": "spins opposed in none of the Fe1–Fe1 pairs at 3.10 Å, all of the Fe1–Fe2 pairs at 3.15 Å and none of the Fe2–Fe2 pairs at 3.18 Å", "energy_meV_per_magnetic_atom": 0}]}, "ground_state": {"method": "r²SCAN", "program": "dft", "energy_above_hull_meV_per_atom": 118}, "notes_on_the_results": {"notes": ["By their coarse meshes of k-points, the list's energies can be several meV off.", "Spins are opposed in all of the Fe1–Fe1 pairs at 3.09 Å and in all of the Fe2–Fe2 pairs at 3.16 Å. The spins form alternating (001) layers, 3.2 Å apart.", "This is the lowest state found from 32 collinear starts. The list's distances and energies, per Fe, are from rougher runs with fewer k-points, on the structure relaxed from parallel spins. With the two compared states relaxed and with the full k-points, this state lies 24 meV per Fe below the state whose large Fe spins are parallel. The list leaves out further states, from −12.6 up."]}}